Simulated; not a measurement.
{"formula": "LaOBr", "space_group": "P4/nmm", "property": "relaxed structure and ground state", "method": {"name": "LDA", "program": "dft", "in_general": "The crystal is relaxed with density functional theory in a plane-wave PAW code, using LDA, the local density approximation, with spin. DFT starts from a learned potential's guess (PET-MAD or PET-OMat) where that lies near the starting structure, and from the starting structure too where the guess goes far. A few collinear magnetic orders are tried wherever a moment survives, and the relaxation keeps the starting symmetry unless such an order lowers it. All this is at 0 K, for perfectly ordered crystals, without zero-point energy, spin–orbit coupling, a Hubbard U or long-range dispersion forces.", "caveats": ["Its PAW files were made for PBE, and in tests two programs' LDA formation energies typically differed by 0.01 eV per atom, and by 0.02 in oxides."]}, "values": {"volume_Å3_per_atom": 19.98, "density_g_per_cm3": 6.51, "formation_energy_eV_per_atom": -3.198, "band_gap_eV": 3.43, "least_direct_gap_eV": 3.43, "magnetic_order": "none"}, "structure": {"origin_choice": 2, "cell": {"a": 4.083, "c": 7.19}, "sites": [["La", "2c", 0.25, 0.25, 0.1647], ["O", "2a", 0.75, 0.25, 0], ["Br", "2c", 0.25, 0.25, 0.6338]], "relaxed_in": "LDA", "starting_structure": "a measured one from the Crystallography Open Database", "before_relaxation": {"space_group": "P4/nmm", "origin_choice": 2, "cell": {"a": 4.159, "c": 7.392}, "sites": [["La", "2c", 0.25, 0.25, 0.1622], ["O", "2a", 0.75, 0.25, 0], ["Br", "2c", 0.25, 0.25, 0.6349]]}}, "measured": ["Measured at an unlisted temperature: a = 4.159 Å and c = 7.392 Å (Haeuseler and Jung, Materials Research Bulletin 21, 1291, 1986; COD 1530049). The relaxed volume is 6.3% smaller. In the measured cell, the relaxed fractional coordinates put every atom within 0.02 Å of its measured place."], "notes_on_the_results": {"notes": ["Relaxed LaOBr: space group P4/nmm, 6 atoms in the primitive cell, 19.98 Å³ per atom, 6.51 g/cm³", "Neighbours: La has 4 O at 2.36 Å and 5 Br (4 at 3.23 and 1 at 3.37 Å) [1 more Br at 3.82 Å]. O has 4 La at 2.36 Å. Br has 5 La (4 at 3.23 and 1 at 3.37 Å). The shortest La–La distance is 3.73 Å.", "Formation energy: −3.198 eV per atom, from double hcp La (space group P6_3/mmc), O₂ molecules and solid Br₂ (space group Cmce).", "Magnetism: no moments survive from a start with parallel spins.", "Band gap (LDA): 3.43 eV, direct, at Γ."]}, "run_times": {"this_calculation": ["LDA single point, 2 runs (6 atoms): 5 s (64 k-points, spin-polarised) and 5 s (300 k-points) on 4 vCPUs (AMD EPYC).", "LDA relaxation (6 atoms, 64 k-points, 7 steps): 6 s on 4 vCPUs (AMD EPYC).", "LDA single point with band energies, 2 runs (6 atoms, 72 k-points): 5 s (bands at 66 k-points) and 6 s (bands at 3 k-points) on 4 vCPUs.", "Together these used 1.8 vCPU-minutes."]}}